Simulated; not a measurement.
{"formula": "Zr6SbN", "space_group": "R-3", "property": "orbital make-up of the electronic states", "method": {"name": "r²SCAN, with Löwdin's projections of the states", "program": "our DFT code", "known_error": "In our tests on 61 crystals, our DFT code and VASP agreed within 0.05 eV on a centre and 1 point on a share nine times in ten, but another choice of orbitals often changes a share by 10 to 60% of itself, and typically moves a centre by 0.1 eV, or by 0.3 for an early metal's d and 0.7 for a metal's p."}, "notes": ["Our DFT code projects the states on free atoms' orbitals, made orthogonal by Löwdin's method, and our own script averages over energy, so counts and shares are approximate.", "A shell's centre is the mean energy of the middle 80% of its filled states, over all its element's atoms, and its marks are the means around their 10% and 90% points. Its count includes its share of the bonds, so a formally empty shell has one too.", "What a shell has below the lowest energy that is counted, as in the 2s bands of N, O and F, is left out, so its count can be short.", "Energies are from the Fermi level, and states are counted down to −12 eV, or −17 for Sb 5s. A shell may have gaps between its marks, so its centre is a mean and needn't be a level. Weight in a distant band can pull a mark far out, and the centre too.", "Densities of states are of both spins, and are converged to about 5%, except beside narrow peaks and in dips. Those at the Fermi level are averaged over about 0.1 eV, so beside a steep edge they take in its tail.", "The rest of the states lies in shells that aren't named, such as most elements' outer s, or in no orbital, as between the atoms. Most metals' empty p shells aren't projected on, so their neighbours' counts and shares take in part of that weight.", "These states are calculated without spin–orbit coupling, which would split Sb 5p."], "structure": {"cell": {"a": 8.611, "c": 7.642}, "sites": [["Zr", "18f", 0.0808, 0.5016, 0.3214], ["Sb", "3a", 0, 0, 0], ["N", "3b", 0, 0, 0.5]], "relaxed_in": "r²SCAN", "starting_structure": "a calculated one from the Alexandria database"}, "values": {"filled_shells": {"Zr 4d": {"electrons_per_atom": 3.0, "centre_eV": -1.8, "lower_mark_eV": -4.9, "upper_mark_eV": -0.4}, "Sb 5s": {"electrons_per_atom": 1.5, "centre_eV": -10.47, "lower_mark_eV": -10.6, "upper_mark_eV": -9.2}, "Sb 5p": {"electrons_per_atom": 3.6, "centre_eV": -3.89, "lower_mark_eV": -5.1, "upper_mark_eV": -2.3}, "N 2p": {"electrons_per_atom": 4.1, "centre_eV": -5.24, "lower_mark_eV": -5.7, "upper_mark_eV": -3.1}}, "states_at_the_fermi_level_per_eV_per_atom": 0.72, "mean_states_per_eV_per_atom_in_ranges_from_the_fermi_level": {"−1.5 to 0 eV": 0.82, "−0.3 to 0 eV": 0.48, "0 to 0.3 eV": 0.91, "0 to 1.5 eV": 0.83}, "shares_at_the_fermi_level_percent": {"Zr 4d": 89, "N 2p": 1, "Sb 5p": 1, "the rest": 8}, "states_at_the_fermi_level_per_eV_per_atom_of_its_element": {"Zr 4d": 0.85, "Sb 5s": 0.016, "Sb 5p": 0.061, "N 2p": 0.086}}, "ground_state": {"method": "r²SCAN", "program": "our DFT code", "energy_above_hull_meV_per_atom": 92, "magnetic_order": "none"}, "notes_on_the_results": {"notes": ["Within 1.5 eV of the Fermi level the density of states, per eV and atom and averaged over about 0.1 eV, is highest (1.08) at the lower end of that range. Within 1.5 eV of the Fermi level it is lowest (0.48) at −0.15 eV."]}, "run_times": {"this_property": ["Our DFT code, r²SCAN single point with density of states (8 atoms, 7×7×7 k-mesh, 12×12×12 k-mesh for the density of states): 12 s on 16 vCPUs (AMD EPYC)."]}}